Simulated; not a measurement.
{"formula": "Li3TaO4", "space_group": "C2/c", "property": "point defect", "of": {"defect": "interstitial O"}, "method": {"name": "r²SCAN supercell at one k-point, searched from several starting structures in PBEsol, relaxed in VASP, given its energies by single points in our DFT code, corrected for its size, and set against HSE06's band edges", "program": "VASP 6.6.1 for the supercells' structures, with our DFT code for their energies, our DFT code for the band edges and the permittivity, and pydefect 0.10.1 for the correction", "known_error": "This sort of defect wasn't checked systematically, but donors' levels deeper than 0.1 eV were 0.4 eV from measured ones on average, and anion vacancies' 0.6 eV; formation energies were 0.5 eV off for Schottky and Frenkel pairs, nearly all in halides, and a like calculation of neutral oxygen vacancies was 0.8 eV off. All those tests but the oxygen vacancies' had VASP's energies for the supercells, and not our DFT code's. The cells weren't relaxed again in our DFT code, which would usually change the energies only slightly. A capture's relaxation and emission peak are more sensitive to that."}, "notes": ["Charges from +2 to −2 were calculated, in a supercell of 128 atoms whose images lie 9.3 Å apart. There, at one mean-value k-point, away from Γ, VASP relaxed 16 defect structures with PBEsol, and then, with r²SCAN, the best at each charge that the defect held. A relaxation stops, often at its first step in the second functional, once it is predicted to gain under 4 meV more in the first or 8 meV in the second, and that gain is counted. One that runs out of steps may have up to 50 meV left. The size correction (after Kumagai and Oba) uses a static permittivity of 14 to 21 by axis.", "The remaining notes are on the crystal's structure and ground state.", "In a wide-gap oxide of Ti, V, Nb, Ta, Mo or W, the gap in r²SCAN is typically 0 to 15% below the measured edge of absorption, by our tests."], "values": {"host_band_gap_eV": 6.21, "stable_charges": [2, 1, 0, -2], "transition_levels": [{"charges": "+2/+1", "above_valence_band_eV": 0.44, "below_conduction_band_eV": 5.78}, {"charges": "+1/0", "above_valence_band_eV": 1.32, "below_conduction_band_eV": 4.89}, {"charges": "0/-2", "above_valence_band_eV": 3.86, "below_conduction_band_eV": 2.35}], "formation_energy_with_fermi_level_at_valence_band_top_eV": {"+2": 0.83, "+1": 1.27, "0": 2.58, "-1": 6.62, "-2": 10.3}, "formation_energy_with_fermi_level_in_mid_gap_eV": 2.58, "growth_for_these_energies": {"favours_the_defect": "most", "chemical_potentials_from_elements_at_0_K_eV": {"O": -1.1}, "in_equilibrium_with": ["O₂ gas at 1000 K and 1 bar"]}, "opposite_growth": {"chemical_potentials_from_elements_at_0_K_eV": {"O": -4.87}, "in_equilibrium_with": ["elemental Ta", "solid Li₈Ta₂O₉ (structure by analogy)"], "adds_to_formation_energy_eV": 3.77}, "unpaired_electrons": {"+2": 0, "+1": 1, "0": 0, "-2": 0}, "capture_of_a_carrier": {"charge_before": -2, "captures": "hole", "zero_phonon_line_eV": 3.68, "relaxation_energy_eV": 2.18, "mean_phonon_energy_meV": null, "huang_rhys_factor": null, "classical_barrier_to_nonradiative_capture_eV": null, "emission_peak_if_radiative_eV": 1.5, "emission_width_at_300_K_eV": 0.87}}, "structure": {"cell": {"a": 8.478, "b": 8.494, "c": 9.28, "beta": 117.06}, "sites": [["Li", "8f", 0.0413, 0.1023, 0.1251], ["Li", "8f", 0.1809, 0.3767, 0.3637], ["Li", "8f", 0.1869, 0.1186, 0.8862], ["Ta", "8f", 0.0796, 0.3583, 0.6248], ["O", "8f", 0.0578, 0.3904, 0.1126], ["O", "8f", 0.0606, 0.1372, 0.6179], ["O", "8f", 0.1657, 0.3762, 0.8625], ["O", "8f", 0.1956, 0.1249, 0.3678]], "relaxed_in": "r²SCAN", "starting_structure": "a measured one from the Crystallography Open Database"}, "ground_state": {"method": "r²SCAN", "program": "our DFT code", "energy_above_hull_meV_per_atom": 0, "magnetic_order": "none"}, "notes_on_the_results": {"notes": ["Aligned by the mean electrostatic potential, HSE06's valence-band top lies 0.76 eV below r²SCAN's, and its conduction-band bottom 0.32 eV above r²SCAN's, whose gap is 5.13 eV with the supercell's settings. These values leave out spin–orbit coupling, which narrows the ground state's gap by 0.05 eV. Unless it is said below, a deep level stays put while those edges move, so its depth changes by that edge's shift.", "The formation energies and levels are from single points in our DFT code with r²SCAN, at the same k-point, on the structures that VASP relaxed: the perfect cell's and the defect's at charges of +2, +1, 0, −1 and −2. The elements' energies are our DFT code's too, as the chemical potentials are. The structures, the spins, the orbitals that decide which states count and the relaxation that follows a capture are VASP's. So are r²SCAN's own gap and band edges above, and the energy by which the perfect crystal traps a carrier, which therefore compares only roughly with the energies here.", "The level (0/−2) takes more than one electron at once (negative U), and there the charge −1 lies 0.18 eV higher.", "At a charge of −2, it has 2 Li at 1.79 to 1.86 Å and 2 Ta at 2.00 Å. At a charge of 0, it has 1 O at 1.49 Å. At a charge of +1, with one unpaired electron and 77% of the atoms' spin on two O, it has 1 O at 1.35 Å. At a charge of +2, it has 2 O at 1.44 to 1.51 Å.", "From its element at 0 K, whatever else that would form, it costs 1.10 eV less.", "At a charge of −2 the defect can capture a hole from the valence-band top, which frees 3.68 eV. The atoms then move, and give 2.18 eV to phonons, so the emission peaks at 1.50 eV. Of that relaxation, 0.39 eV is the correction for the cell's size, mostly for the ions' polarisation beyond it. The motion and its forces are only those within the cell. By the forces that set off that motion, the phonons' mean energy is 42 meV, and so the Huang–Rhys factor is 52. That makes the band 0.71 eV wide at half its height in the cold, and 0.87 eV at 300 K. The two states' parabolas cross 0.26 eV up, which is the classical barrier to capture without light. Any error in HSE06's gap passes into these energies. This capture is at the level (−1/−2), 3.68 eV above the valence-band top and 2.53 eV below the conduction-band bottom. That isn't among the levels above, since the state at a charge of −1 misses being stable by 0.18 eV where it comes nearest. In that state, with one unpaired electron and 87% of the atoms' spin on two O, it has 2 Li at 1.80 to 1.86 Å, 1 Ta at 1.96 Å and 1 O at 1.97 Å, and one O atom has moved 0.9 Å away from it. The atoms' path between the two charges isn't known, so the phonons' energy, the Huang–Rhys factor and the barrier can't be trusted. The hole is taken from its band's edge, though by this method it first traps itself in this crystal, by 0.82 eV, which would lower the zero-phonon line by as much. In our tests in GaN, this method's emission peaks were 0.15 to 0.9 eV too low.", "O₂ is taken as no richer than at 1000 K and 1 bar, and all else is at 0 K. With the Fermi level less than 1.06 eV below the conduction-band bottom its energy is below zero, so it would form until it had pushed the Fermi level back.", "The level (+2/+1) lies inside r²SCAN's own valence band, and would leave the gap if it moved with that edge to HSE06's. By this method, the last hole at a charge of +2 is bound hardly more deeply, if at all, than one that traps itself in the perfect crystal, which gains 0.82 eV with its self-interaction avoided. So it may belong or pass to the host, and that charge may not be stable. Each charge's spin was chosen in PBEsol, at a k-point that splits degenerate levels, so a higher one may be the true one. Only its likeliest places were calculated, so a lower one may have been missed. Only the nearest neighbours are listed, so longer bonds may be left out. In such a compound of Ta, HSE06's gap may be too wide as well as too narrow, and the levels' depths err with it. The edges' error also passes into the formation energies of charged states, and of those with a shallow or localised carrier."]}, "run_times": {"this_property": ["Our DFT code, r²SCAN single point, 7 runs: from 11 s (32 atoms, 32 k-points) to 75 s (129 atoms, 1 k-point, spin-polarised, charged cell) on 4 vCPUs, summing to 4.3 min.", "Our DFT code, HSE06 single point with band energies (32 atoms, 18 k-points, bands at 3 k-points): 64 s on 16 vCPUs (AMD EPYC).", "Our DFT code, r²SCAN single point with band energies (32 atoms, 72 k-points, bands at 4 k-points): 7 s on 16 vCPUs (AMD EPYC).", "Our DFT code, r²SCAN DFPT Γ-point phonons, permittivity and Born charges with their ground state (32 atoms, 32 k-points, further k-points of its own for the field's response): 52 s on 16 vCPUs (AMD EPYC).", "pydefect, finite-size charge corrections, 17 runs: 2 to 4 s each on 4 vCPUs, summing to 44 s.", "Its runs, timed or not, include those on the perfect crystal, and any on an element, but not those behind its hull of competing phases."]}}